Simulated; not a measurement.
{"step": "AlHF* → AlH* + F*", "face": "NiAl(100)", "about": "Part of a network of reactions for the thermal atomic layer deposition of NiAl on itself. The slab was cut from the crystal at rev-vdW-DF2's lattice (a = 2.881 Å), and is 8.6 Å thick, with its lowest 57% of atoms held and Al outermost. In rev-vdW-DF2 its surface energy is 26% above that of the lowest face that was tried, (110), at chemical potentials midway between those of the film's equilibria with its two neighbouring solids. In rev-vdW-DF2's tests of this slab with Cl, CO and an adatom, a finer k-mesh than the energies' moved an energy of adsorption by up to 0.02 eV (1.4%), a wider cell (where the site was the same) by 0.007 eV (0.4%), and more held layers by 0.03 eV (1.9%), where the percentages are of those energies' mean size.", "method": "Plane-wave PAW DFT in our DFT code. rev-vdW-DF2 made the structures and vibrations, from starts that learned potentials proposed, and r²SCAN+rVV10, optB88-vdW and RPBE are single points on those structures. optB88-vdW is close kin to rev-vdW-DF2, so their agreement shows little, and RPBE has no dispersion, so it binds large fragments too weakly. A star marks what is adsorbed. Each fragment is alone in its cell on a clean face, where a film that grows is crowded and rough. Energies are electronic, with no zero-point energy unless they say so. The slab is Al48Ni36, with its lowest 48 atoms held, in a cell of 1.00 nm² by 25 Å, with a dipole correction. Its k-mesh is 2×2 shifted for structures and 3×3 shifted for energies, which are extrapolated from a Gaussian smearing of 0.2 eV. Each energy had a search for lower electronic states. rev-vdW-DF2's also tested for a magnet, and the other methods have spin only where it found one. Wavenumbers are with the slab held still, so by the reduced mass the stretch of a bond to one of its atoms is too low, by up to about half where that atom is much the lighter. Reactants and products are each at their lowest found, and apart, from runs that aren't among those timed here. Atoms count as bonded within 1.22 times the sum of their covalent radii plus 0.1 Å, and hollows of different stacking aren't told apart.", "search": "The learned potential PET-MAD began 18 scans and 40 guesses with the bonds half made, and refined the lowest, which it also tried at 24 other places. Another learned potential climbed from 32 copies of the lowest tops. DFT tried 3 of the lowest paths, and a lower one may exist. Moves between sites and conformers are taken to be faster than the step. One calculator jumped between all these structures, which is the likely cause of any warning on its trajectory's energy.", "known_errors": ["Against 15 barriers of small molecules on Ru, Rh, Ir and NiAl, derived from measurements (three are those of functionals that match molecular beams, one of them RPBE), the mean absolute error was 0.41 eV (46% of the mean size) in rev-vdW-DF2, 0.50 (55%) in r²SCAN+rVV10, 0.35 (39%) in optB88-vdW and 0.16 (18%) in RPBE. On average rev-vdW-DF2 put the 7 from the gas 0.56 eV (77%) too low, the 5 splittings on the surface 0.29 eV (31%) too low and the 3 recombinations 0.28 eV (22%) too high. In rev-vdW-DF2, 29 differences between them of over 0.2 eV (0.87 on average) were 58% off, and 86% had the right sign. So rev-vdW-DF2 missed our pass mark (0.2 eV and 25%, with differences under 50% off and 85% right in sign). RPBE met it. Trends between faces are barely tested. No measured case had a halogen, a precursor or a large ligand, or was on Mo or a silicide.", "In all 26 whole reactions that were checked against tabulated enthalpies (of metal halides, carbonyls and RuO₄), all four methods put the way from the gaseous precursor to the film too far uphill, by a mean 1.6 to 1.9 eV a molecule (47% to 57% of the mean size). Their spread doesn't show this error, and how it's shared among the steps is unknown.", "A random 162 steps were searched again on PET-MAD alone, about three times as hard and from another seed. In rev-vdW-DF2 its top was over 0.1 eV lower (about 14% of a typical barrier) in 24, and that much higher in 11. Only 10 of the lower ones were converged saddles that lead to the products, and those were at most 0.5 eV lower.", "As a test of the program alone, VASP made r²SCAN+rVV10 single points on the same structures for 1099 steps of smaller fragments without spin. Its barriers differed from our DFT code's by a mean 0.004 eV (0.6% of their mean size), and by at most 0.03."], "outcome": "The top is a saddle that was converged on DFT's forces, with a negative curvature along its mode. DFT relaxations from its two sides gave the structures before and after it. Those could stop at 0.05 eV/Å, so either may be a shelf and no true minimum.", "top_above_the_reactants_eV": {"rev-vdW-DF2": 0.46, "r²SCAN+rVV10": 0.54, "optB88-vdW": 0.44, "RPBE": 0.66, "range": "0.22 eV, 42% of their mean size (0.10 eV without RPBE)"}, "reaction_energy_eV": {"rev-vdW-DF2": -0.28, "r²SCAN+rVV10": -0.27, "optB88-vdW": -0.34, "RPBE": -0.32, "range": "0.07 eV, 23% of their mean size (0.07 eV without RPBE)", "signs": "agree"}, "rates": {"about": "By transition-state theory, at kT/h over the highest in free energy of the top and the two sides, with no tunnelling, diffusion or count of equivalent paths. Where two fragments meet, a constant is per site, and is to be multiplied by both coverages. The adsorbate's atoms vibrate harmonically on a rigid slab, with imaginary modes and those under 50 cm⁻¹ raised to that, which understates the entropy of what is loosely bound.", "°C": [200, 300, 400], "forward": {"rev-vdW-DF2_zero_point_change_to_the_top_eV": -0.03, "rev-vdW-DF2_prefactor_over_the_top_at_300_°C_per_s": "1.1e+12", "log10_rate_constant_per_s": {"rev-vdW-DF2": [7.5, 8.3, 8.8], "r²SCAN+rVV10": [6.6, 7.5, 8.2], "optB88-vdW": [7.7, 8.4, 9.0], "RPBE": [5.3, 6.5, 7.3], "range": [2.4, 1.9, 1.7], "range_without_RPBE": [1.1, 0.9, 0.8]}}, "backward": {"rev-vdW-DF2_zero_point_change_to_the_top_eV": 0.0, "rev-vdW-DF2_prefactor_over_the_top_at_300_°C_per_s": "1.3e+12", "log10_rate_constant_per_s": {"rev-vdW-DF2": [4.3, 5.6, 6.6], "r²SCAN+rVV10": [3.5, 5.0, 6.0], "optB88-vdW": [3.9, 5.3, 6.3], "RPBE": [1.7, 3.5, 4.7], "range": [2.6, 2.1, 1.9], "range_without_RPBE": [0.8, 0.6, 0.6]}}}, "in_rev-vdW-DF2": {"apart": {"AlHF*": "Al to 4 Al; H to 1 Al", "AlH*": "Al to 4 Al", "F*": "F to 1 Al"}, "along_the_path": {"before": {"eV_against_the_top_on_the_structures_mesh": -0.32, "parting_Al1–F2_Å": 1.93, "bonded": "Al to 4 Al; F to 1 Al; H to 1 Al"}, "top": {"eV_against_the_top_on_the_structures_mesh": 0.0, "parting_Al1–F2_Å": 3.24, "bonded": "Al to 4 Al; F to 1 Al; H to 1 Al"}, "after": {"eV_against_the_top_on_the_structures_mesh": -0.5, "parting_Al1–F2_Å": 4.63, "bonded": "Al to 4 Al; F to 1 Al; H to 1 Al"}}, "at_the_top": {"bonds_to_the_slab_Å": {"Al1–Al(s)": [2.52, 2.65, 2.84, 3.04], "F2–Al(s)": [1.75], "H3–Al(s)": [1.75]}, "own_bonds_Å": {"Al1–H3": 1.79}, "bader_charge_e": "not given, as its basins were doubtful", "work_function_eV": {"clean": 4.22, "with_it": 4.37}, "largest_move_of_a_slab_atom_Å": 0.2, "wavenumbers_cm-1": "94i 137 143 198 235 475 530 1105 1158", "structure_Å": "Al1 0.00 0.00 1.80; F2 -3.23 0.06 1.55; H3 -0.85 1.58 1.72; Al(s) -0.83 2.06 0.03; Al(s) 1.73 0.50 0.04; Al(s) -2.45 -0.38 0.04; Al(s) -0.12 -1.99 0.07"}}, "run_times": ["a search for a fragment's poses with the learned potential PET-MAD (87 atoms): 165 s on 16 vCPUs (AMD EPYC).", "a search for a step's saddles with the learned potential PET-MAD (87 atoms): 701 s on 16 vCPUs (Intel Xeon).", "rev-vdW-DF2 search for a saddle and its ends in our DFT code, with the learned potential PET-MAD choosing the steps (87 atoms): 566 s on 16 vCPUs (AMD EPYC).", "rev-vdW-DF2 relaxation of a slab in our DFT code (84 atoms): 53 s on 16 vCPUs (Intel Xeon).", "rev-vdW-DF2 single point on a slab in our DFT code, with a search for lower electronic states, 3 runs (84 to 87 atoms): 25 to 516 s each on 16 vCPUs (AMD EPYC, Intel Xeon).", "r²SCAN+rVV10 single point on a slab in our DFT code, with a search for lower electronic states, 2 runs (84 to 87 atoms): 113 to 214 s each on 16 vCPUs (AMD EPYC, Intel Xeon).", "optB88-vdW single point on a slab in our DFT code, with a search for lower electronic states, 2 runs (84 to 87 atoms): 37 to 47 s each on 16 vCPUs (AMD EPYC, Intel Xeon).", "RPBE single point on a slab in our DFT code, with a search for lower electronic states, 2 runs (84 to 87 atoms): 35 to 58 s each on 16 vCPUs (Intel Xeon).", "searches for saddles and their ends with a learned potential, and not DFT (87 atoms): 5 s on one shared H100.", "rev-vdW-DF2 force constants of an adsorbate by finite differences in our DFT code (87 atoms): 637 s on 16 vCPUs (Intel Xeon)."]}